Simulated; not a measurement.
{"film": "amorphous In–Ga oxide (In:Ga = 1:1)", "defect": "one added Cl", "method": "Plane-wave PAW DFT in our DFT code, at the one k-point (¼, ¼, ¼) and at the film's own fixed lattice. r²SCAN found the structures, with the middle of a smooth cutoff at 330 eV in the searches and then at 540 eV. HSE06, DD-PBE0 and HISS are single points at those structures, at 510 eV. DD-PBE0 has 1/ε∞ = 0.275 of exact exchange, by the film's calculated ε∞, and HISS is a double range-separated hybrid. An even number of electrons was relaxed without spin, and then tested for a lower magnetic state in r²SCAN, but not in the hybrids. \"HSE06, relaxed\" is no single point, but has each structure converged again in HSE06. At each charge DFT relaxed starting structures about the site. Where a first round of those gave a form of the wanted sort, with an even number of electrons, a learned potential proposed more. The lowest form of that sort was taken, which needn't be the lowest in the cell. Where hops were searched, it then settled, step by step, into any lower minimum that it reaches with its charge kept, either over less than 0.2 eV or, if that minimum is no hop away, by a way no higher than its lowest hop. The film wasn't annealed about it. Only the ion Cl⁻ was searched, between the film's atoms or in the place of an O that it pushes out. The first starts lay within about 3.5 Å of the chosen O, and were followed wherever they relaxed to. A formation energy has the Fermi level at the same method's conduction edge, counts Cl from ½Cl₂ at rest, and has Kumagai and Oba's correction for a charge's images. A site that has no such form, as one that traps nothing, has no value. Two sites that lead to one form count once. Each quantity is over the sites that have it in all the methods shown, if there are at least four, and a method that lacks over a fifth of its sites isn't shown. Any groups are by the metals about the defect's anion, or for a level or a filling about the O that was taken out.", "film's_making": "The film is modelled by 8 cubic, periodic and stoichiometric cells of 180 atoms, with no surface and no hydrogen of their own. A learned potential cooled each from a melt, at 10 K/ps from 1,900 to 700 K, at no pressure. r²SCAN relaxed the cells to zero pressure, though a cube keeps a shear stress of about 1 GPa, and aged them: it put a vacancy (neutral, and +2) or a proton at each O, or a hydride beside each metal atom, relaxed, undid that and relaxed again, and kept any form that was over 0.04 eV lower with no O–O or metal–metal bond. A wider search can still find lower ones. A sputtered or ALD film isn't made so, and its structure may differ.", "known_errors": {"levels": "At 30 sites of ten such defects in three compositions, r²SCAN's search was repeated with up to twice the starts and other random shakes. Of their 55 forms, 51 kept their energy within 0.05 eV. The other four differed by 0.3 to 0.5 eV (20 to 35% of r²SCAN's mean gap), two each way, so a search can miss a lower form. In cells four times as large, relaxed again in r²SCAN at the lower cutoff and with no new search, 55 formation energies moved by 0.13 eV, and 39 levels by 0.12 (root mean squares; both about 9% of that gap). Those of charged added O, of two holes and of two trapped electrons moved by up to 0.5. At the same structures, 16 r²SCAN levels differed in VASP by 0.04 eV, and 47 formation energies by 0.08 (root mean squares; 3 and 6% of that gap)."}, "lab_check": {"levels": "No energy or level of this defect in an amorphous film was compared with a measurement, so those and their trends with composition are unchecked. In crystals, the enthalpies of making ZnCl₂, GaCl₃ and InCl₃ from their metals' oxides and Cl₂, with O₂ given off, were compared with measured ones, at 298 K and with r²SCAN's harmonic modes. HSE06's were 0.06 eV off for each Cl (a root mean square; 25% of these small enthalpies), within our bar of 0.2 eV, r²SCAN's 28%, DD-PBE0's 24% and HISS's 9%. HSE06's changes between metals were off by 12% of the measured changes, within our bar of 50%. None has dispersion, which would lower these open crystals, so errors may cancel there. HSE06's gap of amorphous InGaZnO₄ is 21% under measured ones, and DD-PBE0's and HISS's are 8 to 9% over."}, "density_g/cm³": 6.02, "sites": "8 in 8 cells, each an O that was chosen at random, apart from its cell's others", "of_which_had_their_hops_searched,_and_so_could_settle_lower": 8, "mean_gap_eV": {"r²SCAN": 1.61, "HSE06": 2.66, "DD-PBE0": 3.6, "HISS": 3.63, "HSE06, relaxed": 2.71}, "the formation energy at charge −1, in eV": {"sites": 8, "mean": {"r²SCAN": -0.57, "HSE06": -0.45, "DD-PBE0": -0.91, "HISS": -1.08, "HSE06, relaxed": -0.49}, "standard_deviation": {"r²SCAN": 0.26, "HSE06": 0.3, "DD-PBE0": 0.31, "HISS": 0.34, "HSE06, relaxed": 0.3}, "least": {"r²SCAN": -0.9, "HSE06": -0.79, "DD-PBE0": -1.26, "HISS": -1.43, "HSE06, relaxed": -0.82}, "most": {"r²SCAN": -0.1, "HSE06": 0.04, "DD-PBE0": -0.42, "HISS": -0.59, "HSE06, relaxed": 0.01}}}